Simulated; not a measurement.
{"step": "Al(CH3)F2* → Al(CH3)F* + F*", "face": "Mo(111)", "about": "Part of a network of reactions for the thermal atomic layer deposition of Mo on itself. The slab was cut from the crystal at rev-vdW-DF2's lattice (a = 3.149 Å), and is 9.7 Å thick, with its lowest 50% of atoms held. In rev-vdW-DF2 its surface energy is 8% above that of the lowest face that was tried, (110). In rev-vdW-DF2's tests of this slab with Cl, CO and an adatom, a finer k-mesh than the energies' moved an energy of adsorption by up to 0.03 eV (1.5%), a wider cell (where the site was the same) by 0.010 eV (0.6%), and more held layers by 0.06 eV (3.7%), where the percentages are of those energies' mean size.", "method": "Plane-wave PAW DFT in our DFT code. rev-vdW-DF2 made the structures and vibrations, from starts that learned potentials proposed, and r²SCAN+rVV10, optB88-vdW and RPBE are single points on those structures. optB88-vdW is close kin to rev-vdW-DF2, so their agreement shows little, and RPBE has no dispersion, so it binds large fragments too weakly. A star marks what is adsorbed. Each fragment is alone in its cell on a clean face, where a film that grows is crowded and rough. Energies are electronic, with no zero-point energy unless they say so. The slab is Mo84, with its lowest 42 atoms held, in a cell of 1.20 nm² by 27.5 Å, with a dipole correction. Its k-mesh is 2×2 shifted for structures and 3×3 shifted for energies, which are extrapolated from a Gaussian smearing of 0.2 eV. Each energy had a search for lower electronic states. rev-vdW-DF2's also tested for a magnet, and the other methods have spin only where it found one. Wavenumbers are with the slab held still, so by the reduced mass the stretch of a bond to one of its atoms is too low, by up to about half where that atom is much the lighter. Reactants and products are each at their lowest found, and apart, from runs that aren't among those timed here. Free molecules and solids were relaxed in rev-vdW-DF2 too, in cells and meshes of their own, and each method has one cutoff for them and the slab. Atoms count as bonded within 1.22 times the sum of their covalent radii plus 0.1 Å, and hollows of different stacking aren't told apart.", "search": "The learned potential PET-MAD began 18 scans and 40 guesses with the bonds half made, and refined the lowest, which it also tried at 24 other places. Another learned potential climbed from 32 copies of the lowest tops. DFT tried 3 of the lowest paths, and a lower one may exist. Moves between sites and conformers are taken to be faster than the step. One calculator jumped between all these structures, which is the likely cause of any warning on its trajectory's energy.", "known_errors": ["Against 15 barriers of small molecules on Ru, Rh, Ir and NiAl, derived from measurements (three are those of functionals that match molecular beams, one of them RPBE), the mean absolute error was 0.41 eV (46% of the mean size) in rev-vdW-DF2, 0.50 (55%) in r²SCAN+rVV10, 0.35 (39%) in optB88-vdW and 0.16 (18%) in RPBE. On average rev-vdW-DF2 put the 7 from the gas 0.56 eV (77%) too low, the 5 splittings on the surface 0.29 eV (31%) too low and the 3 recombinations 0.28 eV (22%) too high. In rev-vdW-DF2, 29 differences between them of over 0.2 eV (0.87 on average) were 58% off, and 86% had the right sign. So rev-vdW-DF2 missed our pass mark (0.2 eV and 25%, with differences under 50% off and 85% right in sign). RPBE met it. Trends between faces are barely tested. No measured case had a halogen, a precursor or a large ligand, or was on Mo or a silicide.", "In all 26 whole reactions that were checked against tabulated enthalpies (of metal halides, carbonyls and RuO₄), all four methods put the way from the gaseous precursor to the film too far uphill, by a mean 1.6 to 1.9 eV a molecule (47% to 57% of the mean size). Their spread doesn't show this error, and how it's shared among the steps is unknown.", "A random 162 steps were searched again on PET-MAD alone, about three times as hard and from another seed. In rev-vdW-DF2 its top was over 0.1 eV lower (about 14% of a typical barrier) in 24, and that much higher in 11. Only 10 of the lower ones were converged saddles that lead to the products, and those were at most 0.5 eV lower.", "As a test of the program alone, VASP made r²SCAN+rVV10 single points on the same structures for 1099 steps of smaller fragments without spin. Its barriers differed from our DFT code's by a mean 0.004 eV (0.6% of their mean size), and by at most 0.03."], "outcome": "The top is a saddle that was converged on DFT's forces, with a negative curvature along its mode. DFT relaxations from its two sides gave the structures before and after it. Those could stop at 0.05 eV/Å, so either may be a shelf and no true minimum.", "top_above_the_reactants_eV": {"rev-vdW-DF2": 0.82, "r²SCAN+rVV10": 0.95, "optB88-vdW": 0.84, "RPBE": 0.72, "range": "0.23 eV, 28% of their mean size (0.13 eV without RPBE)"}, "top_above_the_free_molecule_eV": {"rev-vdW-DF2": -2.19, "r²SCAN+rVV10": -2.65, "optB88-vdW": -2.11, "RPBE": -1.42, "range": "1.23 eV, 59% of their mean size (0.54 eV without RPBE)", "signs": "agree"}, "reaction_energy_eV": {"rev-vdW-DF2": 0.58, "r²SCAN+rVV10": 0.72, "optB88-vdW": 0.6, "RPBE": 0.43, "range": "0.29 eV, 50% of their mean size (0.14 eV without RPBE)", "signs": "agree"}, "rates": {"about": "By transition-state theory, at kT/h over the highest in free energy of the top and the two sides, with no tunnelling, diffusion or count of equivalent paths. Where two fragments meet, a constant is per site, and is to be multiplied by both coverages. The adsorbate's atoms vibrate harmonically on a rigid slab, with imaginary modes and those under 50 cm⁻¹ raised to that, which understates the entropy of what is loosely bound.", "°C": [200, 300, 400], "forward": {"rev-vdW-DF2_zero_point_change_to_the_top_eV": -0.03, "rev-vdW-DF2_prefactor_over_the_top_at_300_°C_per_s": "8.2e+12", "log10_rate_constant_per_s": {"rev-vdW-DF2": [4.4, 5.9, 7.0], "r²SCAN+rVV10": [3.0, 4.8, 6.0], "optB88-vdW": [4.3, 5.8, 6.9], "RPBE": [5.5, 6.8, 7.8], "range": [2.5, 2.0, 1.8], "range_without_RPBE": [1.4, 1.1, 1.0]}}, "backward": {"rev-vdW-DF2_zero_point_change_to_the_top_eV": 0.0, "rev-vdW-DF2_prefactor_over_the_top_at_300_°C_per_s": "2.1e+12", "log10_rate_constant_per_s": {"rev-vdW-DF2": [9.8, 10.2, 10.5], "r²SCAN+rVV10": [9.9, 10.3, 10.6], "optB88-vdW": [9.8, 10.2, 10.6], "RPBE": [9.2, 9.8, 10.1], "range": [0.7, 0.5, 0.5], "range_without_RPBE": [0.1, 0.1, 0.1]}}, "from_the_gas": {"about": "Of an ideal gas that is trapped at every collision, and then either leaves or takes this step, on 15 sites a nm².", "collisions_per_site_and_s_at_10_Pa": [9000.0, 8200.0, 7600.0], "log10_chance_per_collision": {"rev-vdW-DF2": [0.0, 0.0, 0.0], "r²SCAN+rVV10": [0.0, 0.0, 0.0], "optB88-vdW": [0.0, 0.0, 0.0], "RPBE": [0.0, 0.0, 0.0], "range": [0.0, 0.0, 0.0], "range_without_RPBE": [0.0, 0.0, 0.0]}}}, "in_rev-vdW-DF2": {"apart": {"Al(CH3)F2*": "Al to 7 Mo; C to 1 Mo; F to 1 Mo (×2)", "Al(CH3)F*": "Al to 7 Mo; C to 1 Mo; F to 1 Mo", "F*": "F to 1 Mo"}, "along_the_path": {"before": {"eV_against_the_top_on_the_structures_mesh": -0.81, "parting_Al1–F6_Å": 1.79, "bonded": "Al to 6 Mo; C to 1 Mo; F to 1 Mo (×2)"}, "top": {"eV_against_the_top_on_the_structures_mesh": 0.0, "parting_Al1–F6_Å": 3.73, "bonded": "Al to 7 Mo; C to 1 Mo; F to 1 Mo (×2)"}, "after": {"eV_against_the_top_on_the_structures_mesh": -0.26, "parting_Al1–F6_Å": 4.26, "bonded": "Al to 7 Mo; C to 1 Mo; F to 2 Mo; F to 1 Mo"}}, "at_the_top": {"bonds_to_the_slab_Å": {"Al1–Mo(s)": [2.62, 2.65, 2.81, 2.87, 3.02, 3.09, 3.18], "C2–Mo(s)": [2.32], "F6–Mo(s)": [1.93], "F7–Mo(s)": [2.25]}, "own_bonds_Å": {"Al1–C2": 2.14, "C2–H3": 1.11, "C2–H4": 1.1, "C2–H5": 1.11, "Al1–F7": 1.79}, "bader_charge_e": -0.66, "bader_charges_e": {"Al1": 1.51, "C2": -0.71, "H3": 0.03, "H4": 0.03, "H5": 0.02, "F6": -0.68, "F7": -0.87}, "work_function_eV": {"clean": 4.27, "with_it": 4.39}, "d_band_centre_of_the_bonded_atoms_when_clean_eV": -0.17, "largest_move_of_a_slab_atom_Å": 0.16, "wavenumbers_cm-1": "82i 93 108 119 147 181 203 233 251 278 441 499 521 554 606 1173 1357 1373 2847 2916 2965", "structure_Å": "Al1 0.00 0.00 1.06; C2 -1.22 -1.23 2.31; H3 -1.00 -0.46 3.07; H4 -0.79 -2.18 2.69; H5 -2.33 -1.28 2.31; F6 -1.11 3.49 1.81; F7 1.52 -0.16 1.99; Mo(s) 0.09 0.08 -1.57; Mo(s) 0.92 -2.35 -0.73; Mo(s) 1.73 2.01 -0.69; Mo(s) -2.40 0.58 -0.68; Mo(s) 2.66 -0.42 0.07; Mo(s) -1.60 -1.90 0.12; Mo(s) -0.78 2.54 0.16"}}, "notes": ["No barrier was sought between the gas and its adsorbed state."], "run_times": ["a search for a fragment's poses with the learned potential PET-MAD (91 atoms): 483 s on 16 vCPUs (Intel Xeon).", "a search for a step's saddles with the learned potential PET-MAD (91 atoms): 1,591 s on 16 vCPUs (Intel Xeon).", "rev-vdW-DF2 search for a saddle and its ends in our DFT code, with the learned potential PET-MAD choosing the steps (91 atoms): 1,289 s on 16 vCPUs (AMD EPYC).", "rev-vdW-DF2 relaxation of a slab in our DFT code (84 atoms): 71 s on 16 vCPUs (Intel Xeon).", "rev-vdW-DF2 single point on a slab in our DFT code, with a search for lower electronic states, 3 runs (84 to 91 atoms): 73 to 595 s each on 16 vCPUs (AMD EPYC, Intel Xeon).", "r²SCAN+rVV10 single point on a slab in our DFT code, with a search for lower electronic states, 2 runs (84 to 91 atoms): 220 to 311 s each on 16 vCPUs (AMD EPYC).", "optB88-vdW single point on a slab in our DFT code, with a search for lower electronic states, 2 runs (84 to 91 atoms): 70 to 367 s each on 16 vCPUs (AMD EPYC, Intel Xeon).", "RPBE single point on a slab in our DFT code, with a search for lower electronic states, 2 runs (84 to 91 atoms): 80 to 172 s each on 16 vCPUs (AMD EPYC, Intel Xeon).", "searches for saddles and their ends with a learned potential, and not DFT (91 atoms): 21 s on one shared H100.", "rev-vdW-DF2 force constants of an adsorbate by finite differences in our DFT code, 2 runs (91 atoms): 807 to 812 s each on 16 vCPUs (AMD EPYC, Intel Xeon)."]}